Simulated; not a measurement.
{"material": "amorphous Ge₀.₇Hf₀.₃O₂ on 4H-SiC", "family": "amorphous insulators on GaN and silicon carbide", "design": {"channel": "4H-SiC", "host": "Ge", "guest": "Hf", "share": 0.3, "nitrogen": 0}, "what": "one periodic stack of amorphous Ge₀.₇Hf₀.₃O₂ and 4H-SiC(0001), with two interfaces", "formula": "Hf10C120Ge24H24O80Si120", "method": "Quenched from the melt with the learned potential PET-MAD, and partly relaxed in r²SCAN with the channel's inner planes held. The barriers use this stack's line-up, HSE06 edges for the channel, and dielectric-dependent PBE0 edges for the vibrating glass. The channel is two mirrored halves, whose backs are capped with hydrogen and face each other across a gap.", "check_against_measurements": {"summary": "Barriers for holes were compared with 18 photoemission values from three groups, mostly of simple oxides on GaN. A change of insulator within one group's values was 0.63 eV off, against 1.03 eV for predicting no change, but among the metal oxides alone it was hardly better than predicting no change. Barriers for electrons failed the same check (1.6 eV off, no better than no change), and oxynitrides, the interface's own dipole and the other properties are unchecked.", "properties": {"barrier for holes": {"bar": "missed, with an error in a change of 0.63 eV, where 0.5 was allowed and predicting no change gives 1.03", "least_change_taken_as_resolved": "0.65 eV"}}, "failed": {"barrier for electrons": "an error in a change of 1.63 eV, against a bar of 0.50 and 1.60 for predicting no change"}}, "known_limit": "Against 12 measured cases on GaN and SiC, ten of this method's conduction edges were within about 0.8 eV, as often high as low. MgO's was about 3 eV too low, and that of an oxide of Al and Ti 1.5 eV too high. So a change in the barrier for electrons between insulators was no better than predicting none.", "caveats": ["By our own rule, a cell is partly crystallised if its cations' strongest Bragg peak is over half a perfect crystal's. Glassy ones have 0.15 to 0.4 of it, and some lie between.", "The hybrid's gaps of these glasses can miss those of real films by about 2 eV either way. Silica's is 9.9 eV against a measured 8.9 (Afanas'ev and Stesmans, 2000), and MgO's barriers on GaN are 2.3 eV for holes and 0.1 for electrons, against a measured 1.2 and 2.8 (Supardan and colleagues, 2019)."], "quench_ps": 14.4, "partly_crystallised": false, "strongest_bragg_peak_of_the_cations": 0.212, "barriers_ev": {"electrons": 0.535, "holes": 2.914}, "r2scan_gap_at_one_k_point_ev": 2.732, "largest_force_left_ev_angstrom": 0.261, "structure_from_learned_potential": {"lattice_angstrom": [[9.228, 5.328, 0.0], [-9.228, 5.328, 0.0], [0.0, 0.0, 45.229]], "sites_fractional": [["Si", 0.9994, 0.5056, 0.6063], ["Si", 0.1683, 0.8348, 0.6057], ["Si", 0.9929, 0.991, 0.6078], ["Si", 0.1672, 0.3365, 0.6068], ["Si", 0.3287, 0.6675, 0.6082], ["Si", 0.3375, 0.1706, 0.6048], ["Si", 0.5003, 0.4983, 0.6053], ["Si", 0.6638, 0.8272, 0.6057], ["Si", 0.4996, 0.0032, 0.6066], ["Si", 0.6707, 0.3352, 0.6039], ["Si", 0.8321, 0.6643, 0.6026], ["Si", 0.832, 0.1644, 0.6076], ["C", 0.1664, 0.6686, 0.5918], ["C", 0.3331, 0.0017, 0.592], ["C", 0.164, 0.1645, 0.5942], ["C", 0.3338, 0.5025, 0.5928], ["C", 0.498, 0.8335, 0.5937], ["C", 0.5011, 0.3336, 0.5908], ["C", 0.6646, 0.6637, 0.5905], ["C", 0.8317, 0.9985, 0.5928], ["C", 0.6676, 0.1651, 0.5923], ["C", 0.8353, 0.5006, 0.5901], ["C", 0.0017, 0.8331, 0.5917], ["C", 0.9983, 0.3345, 0.5938], ["Si", 0.1665, 0.667, 0.5504], ["Si", 0.3333, 0.0001, 0.5502], ["Si", 0.1656, 0.166, 0.5511], ["Si", 0.3333, 0.5009, 0.5508], ["Si", 0.4994, 0.8332, 0.5511], ["Si", 0.5, 0.3335, 0.5497], ["Si", 0.6658, 0.6659, 0.5496], ["Si", 0.8331, 0.0, 0.5508], ["Si", 0.667, 0.1657, 0.5504], ["Si", 0.8341, 0.5001, 0.5494], ["Si", 0.0008, 0.8338, 0.5501], ["Si", 0.9994, 0.3336, 0.551], ["C", 0.1667, 0.5, 0.5364], ["C", 0.3333, 0.8333, 0.5364], ["C", 0.1667, 1.0, 0.5364], ["C", 0.3333, 0.3333, 0.5364], ["C", 0.5, 0.6667, 0.5364], ["C", 0.5, 0.1667, 0.5364], ["C", 0.6667, 0.5, 0.5364], ["C", 0.8333, 0.8333, 0.5364], ["C", 0.6667, 1.0, 0.5364], ["C", 0.8333, 0.3333, 0.5364], ["C", 0.0, 0.6667, 0.5364], ["C", 0.0, 0.1667, 0.5364], ["Si", 0.1667, 0.5, 0.4946], ["Si", 0.3333, 0.8333, 0.4946], ["Si", 0.1667, 1.0, 0.4946], ["Si", 0.3333, 0.3333, 0.4946], ["Si", 0.5, 0.6667, 0.4946], ["Si", 0.5, 0.1667, 0.4946], ["Si", 0.6667, 0.5, 0.4946], ["Si", 0.8333, 0.8333, 0.4946], ["Si", 0.6667, 1.0, 0.4946], ["Si", 0.8333, 0.3333, 0.4946], ["Si", 0.0, 0.6667, 0.4946], ["Si", 0.0, 0.1667, 0.4946], ["C", 0.1667, 0.6667, 0.4806], ["C", 0.3333, 0.0, 0.4806], ["C", 0.1667, 0.1667, 0.4806], ["C", 0.3333, 0.5, 0.4806], ["C", 0.5, 0.8333, 0.4806], ["C", 0.5, 0.3333, 0.4806], ["C", 0.6667, 0.6667, 0.4806], ["C", 0.8333, 0.0, 0.4806], ["C", 0.6667, 0.1667, 0.4806], ["C", 0.8333, 0.5, 0.4806], ["C", 0.0, 0.8333, 0.4806], ["C", 0.0, 0.3333, 0.4806], ["Si", 0.1667, 0.6667, 0.4389], ["Si", 0.3333, 0.0, 0.4389], ["Si", 0.1667, 0.1667, 0.4389], ["Si", 0.3333, 0.5, 0.4389], ["Si", 0.5, 0.8333, 0.4389], ["Si", 0.5, 0.3333, 0.4389], ["Si", 0.6667, 0.6667, 0.4389], ["Si", 0.8333, 0.0, 0.4389], ["Si", 0.6667, 0.1667, 0.4389], ["Si", 0.8333, 0.5, 0.4389], ["Si", 0.0, 0.8333, 0.4389], ["Si", 0.0, 0.3333, 0.4389], ["C", 1.0, 0.5, 0.4251], ["C", 0.1667, 0.8333, 0.4251], ["C", 0.0, 0.0, 0.4251], ["C", 0.1667, 0.3333, 0.4251], ["C", 0.3333, 0.6667, 0.4251], ["C", 0.3333, 0.1667, 0.4251], ["C", 0.5, 0.5, 0.4251], ["C", 0.6667, 0.8333, 0.4251], ["C", 0.5, 1.0, 0.4251], ["C", 0.6667, 0.3333, 0.4251], ["C", 0.8333, 0.6667, 0.4251], ["C", 0.8333, 0.1667, 0.4251], ["Si", 1.0, 0.5, 0.3832], ["Si", 0.1667, 0.8333, 0.3832], ["Si", 0.0, 0.0, 0.3832], ["Si", 0.1667, 0.3333, 0.3832], ["Si", 0.3333, 0.6667, 0.3832], ["Si", 0.3333, 0.1667, 0.3832], ["Si", 0.5, 0.5, 0.3832], ["Si", 0.6667, 0.8333, 0.3832], ["Si", 0.5, 1.0, 0.3832], ["Si", 0.6667, 0.3333, 0.3832], ["Si", 0.8333, 0.6667, 0.3832], ["Si", 0.8333, 0.1667, 0.3832], ["C", 0.1667, 0.6667, 0.3693], ["C", 0.3333, 0.0, 0.3693], ["C", 0.1667, 0.1667, 0.3693], ["C", 0.3333, 0.5, 0.3693], ["C", 0.5, 0.8333, 0.3693], ["C", 0.5, 0.3333, 0.3693], ["C", 0.6667, 0.6667, 0.3693], ["C", 0.8333, 0.0, 0.3693], ["C", 0.6667, 0.1667, 0.3693], ["C", 0.8333, 0.5, 0.3693], ["C", 0.0, 0.8333, 0.3693], ["C", 0.0, 0.3333, 0.3693], ["H", 0.1667, 0.6667, 0.3456], ["H", 0.3333, 0.0, 0.3456], ["H", 0.1667, 0.1667, 0.3456], ["H", 0.3333, 0.5, 0.3456], ["H", 0.5, 0.8333, 0.3456], ["H", 0.5, 0.3333, 0.3456], ["H", 0.6667, 0.6667, 0.3456], ["H", 0.8333, 0.0, 0.3456], ["H", 0.6667, 0.1667, 0.3456], ["H", 0.8333, 0.5, 0.3456], ["H", 0.0, 0.8333, 0.3456], ["H", 0.0, 0.3333, 0.3456], ["Si", 0.9993, 0.5058, 0.9994], ["Si", 0.1594, 0.8302, 0.9988], ["Si", 0.9992, 0.0047, 0.9996], ["Si", 0.1669, 0.335, 0.0011], ["Si", 0.3297, 0.6683, 0.0015], ["Si", 0.3336, 0.1675, 0.0007], ["Si", 0.4988, 0.5012, 0.0001], ["Si", 0.6645, 0.84, 0.9965], ["Si", 0.5038, 0.0095, 0.9995], ["Si", 0.6653, 0.3364, 0.0043], ["Si", 0.8261, 0.6646, 0.0005], ["Si", 0.8339, 0.174, 0.0018], ["C", 0.1636, 0.6689, 0.0144], ["C", 0.3302, 0.9981, 0.0127], ["C", 0.1662, 0.1675, 0.0143], ["C", 0.3332, 0.5012, 0.0143], ["C", 0.5004, 0.8387, 0.0126], ["C", 0.4975, 0.3357, 0.0151], ["C", 0.6629, 0.6722, 0.0129], ["C", 0.8312, 0.0028, 0.0128], ["C", 0.6671, 0.1704, 0.016], ["C", 0.8337, 0.5031, 0.0152], ["C", 0.9955, 0.8349, 0.0129], ["C", 0.0018, 0.3397, 0.014], ["Si", 0.1658, 0.6671, 0.0558], ["Si", 0.3325, 0.999, 0.0551], ["Si", 0.1665, 0.1665, 0.0558], ["Si", 0.3335, 0.4999, 0.0558], ["Si", 0.5008, 0.8346, 0.055], ["Si", 0.4991, 0.3339, 0.0563], ["Si", 0.6659, 0.6684, 0.0551], ["Si", 0.8323, 0.9995, 0.0552], ["Si", 0.6666, 0.1668, 0.0567], ["Si", 0.8342, 0.5009, 0.0563], ["Si", 0.9993, 0.8338, 0.0552], ["Si", 0.0005, 0.335, 0.0557], ["C", 0.1667, 0.5, 0.0695], ["C", 0.3333, 0.8333, 0.0695], ["C", 0.1667, 1.0, 0.0695], ["C", 0.3333, 0.3333, 0.0695], ["C", 0.5, 0.6667, 0.0695], ["C", 0.5, 0.1667, 0.0695], ["C", 0.6667, 0.5, 0.0695], ["C", 0.8333, 0.8333, 0.0695], ["C", 0.6667, 1.0, 0.0695], ["C", 0.8333, 0.3333, 0.0695], ["C", 0.0, 0.6667, 0.0695], ["C", 0.0, 0.1667, 0.0695], ["Si", 0.1667, 0.5, 0.1113], ["Si", 0.3333, 0.8333, 0.1113], ["Si", 0.1667, 1.0, 0.1113], ["Si", 0.3333, 0.3333, 0.1113], ["Si", 0.5, 0.6667, 0.1113], ["Si", 0.5, 0.1667, 0.1113], ["Si", 0.6667, 0.5, 0.1113], ["Si", 0.8333, 0.8333, 0.1113], ["Si", 0.6667, 1.0, 0.1113], ["Si", 0.8333, 0.3333, 0.1113], ["Si", 0.0, 0.6667, 0.1113], ["Si", 0.0, 0.1667, 0.1113], ["C", 0.1667, 0.6667, 0.1253], ["C", 0.3333, 0.0, 0.1253], ["C", 0.1667, 0.1667, 0.1253], ["C", 0.3333, 0.5, 0.1253], ["C", 0.5, 0.8333, 0.1253], ["C", 0.5, 0.3333, 0.1253], ["C", 0.6667, 0.6667, 0.1253], ["C", 0.8333, 0.0, 0.1253], ["C", 0.6667, 0.1667, 0.1253], ["C", 0.8333, 0.5, 0.1253], ["C", 0.0, 0.8333, 0.1253], ["C", 0.0, 0.3333, 0.1253], ["Si", 0.1667, 0.6667, 0.167], ["Si", 0.3333, 0.0, 0.167], ["Si", 0.1667, 0.1667, 0.167], ["Si", 0.3333, 0.5, 0.167], ["Si", 0.5, 0.8333, 0.167], ["Si", 0.5, 0.3333, 0.167], ["Si", 0.6667, 0.6667, 0.167], ["Si", 0.8333, 0.0, 0.167], ["Si", 0.6667, 0.1667, 0.167], ["Si", 0.8333, 0.5, 0.167], ["Si", 0.0, 0.8333, 0.167], ["Si", 0.0, 0.3333, 0.167], ["C", 1.0, 0.5, 0.1808], ["C", 0.1667, 0.8333, 0.1808], ["C", 0.0, 0.0, 0.1808], ["C", 0.1667, 0.3333, 0.1808], ["C", 0.3333, 0.6667, 0.1808], ["C", 0.3333, 0.1667, 0.1808], ["C", 0.5, 0.5, 0.1808], ["C", 0.6667, 0.8333, 0.1808], ["C", 0.5, 1.0, 0.1808], ["C", 0.6667, 0.3333, 0.1808], ["C", 0.8333, 0.6667, 0.1808], ["C", 0.8333, 0.1667, 0.1808], ["Si", 1.0, 0.5, 0.2227], ["Si", 0.1667, 0.8333, 0.2227], ["Si", 0.0, 0.0, 0.2227], ["Si", 0.1667, 0.3333, 0.2227], ["Si", 0.3333, 0.6667, 0.2227], ["Si", 0.3333, 0.1667, 0.2227], ["Si", 0.5, 0.5, 0.2227], ["Si", 0.6667, 0.8333, 0.2227], ["Si", 0.5, 1.0, 0.2227], ["Si", 0.6667, 0.3333, 0.2227], ["Si", 0.8333, 0.6667, 0.2227], ["Si", 0.8333, 0.1667, 0.2227], ["C", 0.1667, 0.6667, 0.2366], ["C", 0.3333, 0.0, 0.2366], ["C", 0.1667, 0.1667, 0.2366], ["C", 0.3333, 0.5, 0.2366], ["C", 0.5, 0.8333, 0.2366], ["C", 0.5, 0.3333, 0.2366], ["C", 0.6667, 0.6667, 0.2366], ["C", 0.8333, 0.0, 0.2366], ["C", 0.6667, 0.1667, 0.2366], ["C", 0.8333, 0.5, 0.2366], ["C", 0.0, 0.8333, 0.2366], ["C", 0.0, 0.3333, 0.2366], ["H", 0.1667, 0.6667, 0.2603], ["H", 0.3333, 0.0, 0.2603], ["H", 0.1667, 0.1667, 0.2603], ["H", 0.3333, 0.5, 0.2603], ["H", 0.5, 0.8333, 0.2603], ["H", 0.5, 0.3333, 0.2603], ["H", 0.6667, 0.6667, 0.2603], ["H", 0.8333, 0.0, 0.2603], ["H", 0.6667, 0.1667, 0.2603], ["H", 0.8333, 0.5, 0.2603], ["H", 0.0, 0.8333, 0.2603], ["H", 0.0, 0.3333, 0.2603], ["O", 0.7918, 0.9243, 0.6886], ["O", 0.0673, 0.36, 0.8597], ["Ge", 0.9375, 0.6053, 0.7305], ["O", 0.1828, 0.5082, 0.6942], ["Hf", 0.674, 0.4843, 0.9356], ["O", 0.074, 0.7648, 0.7073], ["O", 0.1483, 0.679, 0.9067], ["Ge", 0.9462, 0.1815, 0.8409], ["O", 0.3633, 0.8891, 0.6927], ["O", 0.0422, 0.5413, 0.8067], ["Hf", 0.4082, 0.5972, 0.9352], ["O", 0.7221, 0.7538, 0.7907], ["O", 0.6736, 0.0872, 0.9162], ["O", 0.828, 0.1632, 0.6444], ["Hf", 0.6626, 0.2333, 0.8783], ["O", 0.2414, 0.9945, 0.8534], ["O", 0.2604, 0.816, 0.794], ["O", 0.7829, 0.6758, 0.6896], ["O", 0.168, 0.3286, 0.9649], ["Ge", 0.1472, 0.9509, 0.718], ["Ge", 0.8527, 0.1016, 0.6783], ["O", 0.781, 0.1557, 0.8571], ["O", 0.5713, 0.2753, 0.8445], ["O", 0.4609, 0.7801, 0.9146], ["Ge", 0.4901, 0.298, 0.813], ["O", 0.7187, 0.8892, 0.8896], ["Ge", 0.4279, 0.9792, 0.7282], ["O", 0.2135, 0.1792, 0.9173], ["O", 0.9674, 0.7234, 0.7636], ["Ge", 0.3373, 0.9943, 0.6631], ["O", 0.1349, 0.8121, 0.9628], ["O", 0.3019, 0.6674, 0.6435], ["O", 0.7507, 0.4765, 0.739], ["O", 0.5437, 0.4814, 0.8109], ["Ge", 0.5539, 0.6446, 0.8065], ["O", 0.4046, 0.6406, 0.7891], ["Ge", 0.3512, 0.1407, 0.9275], ["O", 0.5514, 0.6976, 0.8452], ["O", 0.6615, 0.802, 0.6411], ["Hf", 0.0876, 0.554, 0.8504], ["O", 0.0186, 0.9866, 0.7314], ["O", 0.7598, 0.3478, 0.9195], ["O", 0.659, 0.843, 0.959], ["Ge", 0.1634, 0.0594, 0.8295], ["O", 0.881, 0.6338, 0.9155], ["Ge", 0.9538, 0.1111, 0.733], ["O", 0.3606, 0.1776, 0.6422], ["Hf", 0.6283, 0.9283, 0.8524], ["O", 0.5507, 0.9171, 0.8116], ["Hf", 0.2822, 0.8668, 0.8783], ["O", 0.5834, 0.3601, 0.6884], ["Ge", 0.1812, 0.3569, 0.6809], ["O", 0.0319, 0.9439, 0.8039], ["O", 0.2554, 0.4769, 0.9099], ["O", 0.0735, 0.5677, 0.7507], ["Hf", 0.0067, 0.3656, 0.773], ["O", 0.0856, 0.2842, 0.7451], ["O", 0.0801, 0.1317, 0.8538], ["Ge", 0.6639, 0.2954, 0.7515], ["O", 0.503, 0.4978, 0.9633], ["O", 0.8357, 0.1897, 0.9657], ["Ge", 0.6406, 0.9081, 0.9218], ["O", 0.5021, 0.4847, 0.6414], ["O", 0.8621, 0.4417, 0.8669], ["O", 0.3009, 0.208, 0.8113], ["O", 0.2855, 0.7053, 0.8548], ["O", 0.731, 0.6105, 0.8605], ["Ge", 0.4229, 0.8162, 0.7857], ["Ge", 0.8776, 0.6097, 0.8762], ["O", 0.0403, 0.7206, 0.8584], ["O", 0.3348, 0.3572, 0.6929], ["O", 0.0417, 0.1805, 0.6884], ["O", 0.9656, 0.9573, 0.6433], ["O", 0.3409, 0.1714, 0.9651], ["O", 0.1851, 0.8461, 0.6434], ["O", 0.9356, 0.5131, 0.6966], ["Ge", 0.0516, 0.664, 0.9379], ["O", 0.9985, 0.2064, 0.9107], ["Ge", 0.5565, 0.5688, 0.8708], ["O", 0.0135, 0.2593, 0.8071], ["Ge", 0.805, 0.8057, 0.6627], ["O", 0.5771, 0.5814, 0.9101], ["O", 0.2503, 0.0571, 0.6878], ["Ge", 0.6966, 0.2017, 0.9467], ["O", 0.3182, 0.6543, 0.9663], ["O", 0.825, 0.9893, 0.8286], ["O", 0.6872, 0.3487, 0.6389], ["O", 0.9987, 0.531, 0.6424], ["Ge", 0.0708, 0.1766, 0.9414], ["Ge", 0.8646, 0.9317, 0.7943], ["O", 0.2772, 0.9775, 0.7448], ["O", 0.3049, 0.9717, 0.9164], ["Ge", 0.4439, 0.3402, 0.6668], ["Hf", 0.1513, 0.6498, 0.6737], ["O", 0.1748, 0.3449, 0.6423], ["O", 0.5347, 0.2533, 0.7791], ["O", 0.5119, 0.2769, 0.9121], ["O", 0.5062, 0.0045, 0.8704], ["O", 0.4704, 0.8681, 0.7491], ["O", 0.6597, 0.3324, 0.9679], ["O", 0.5707, 0.1562, 0.7253], ["O", 0.0014, 0.0192, 0.9631], ["O", 0.8022, 0.6335, 0.9654], ["Hf", 0.1951, 0.31, 0.8846], ["Hf", 0.7752, 0.499, 0.6708], ["O", 0.8287, 0.6631, 0.6385], ["O", 0.9952, 0.5159, 0.9628], ["O", 0.5346, 0.0465, 0.9642], ["O", 0.4897, 0.017, 0.6428], ["O", 0.8036, 0.283, 0.7685], ["Ge", 0.0917, 0.6878, 0.7811], ["O", 0.3957, 0.409, 0.866], ["O", 0.8235, 0.1482, 0.7142], ["O", 0.8492, 0.03, 0.7658]]}, "structure_after_r2scan": {"lattice_angstrom": [[9.228, 5.328, 0.0], [-9.228, 5.328, 0.0], [0.0, 0.0, 45.229]], "sites_fractional": [["Si", 0.0006, 0.5031, 0.6059], ["Si", 0.1703, 0.8323, 0.6056], ["Si", 0.9946, 0.989, 0.6074], ["Si", 0.1687, 0.3334, 0.6065], ["Si", 0.3311, 0.6643, 0.6072], ["Si", 0.3394, 0.1681, 0.6051], ["Si", 0.5018, 0.4959, 0.6051], ["Si", 0.6658, 0.8252, 0.6058], ["Si", 0.5025, 0.0011, 0.6058], ["Si", 0.6716, 0.3335, 0.6038], ["Si", 0.8331, 0.6623, 0.6021], ["Si", 0.834, 0.1622, 0.6077], ["C", 0.1678, 0.6663, 0.5917], ["C", 0.3348, 0.9997, 0.592], ["C", 0.1659, 0.1624, 0.5942], ["C", 0.335, 0.4994, 0.5926], ["C", 0.5002, 0.8315, 0.5934], ["C", 0.502, 0.3314, 0.5907], ["C", 0.6656, 0.6621, 0.5904], ["C", 0.833, 0.9969, 0.5928], ["C", 0.67, 0.1642, 0.5923], ["C", 0.8363, 0.4986, 0.59], ["C", 0.0034, 0.8311, 0.5916], ["C", 0.9999, 0.3323, 0.5938], ["Si", 0.1666, 0.6665, 0.5503], ["Si", 0.3334, 0.9999, 0.5502], ["Si", 0.1661, 0.1655, 0.5511], ["Si", 0.3337, 0.5003, 0.5507], ["Si", 0.4999, 0.8328, 0.5509], ["Si", 0.5002, 0.3331, 0.5497], ["Si", 0.6657, 0.6656, 0.5496], ["Si", 0.8332, 0.9998, 0.5508], ["Si", 0.6676, 0.1658, 0.5504], ["Si", 0.8342, 0.4998, 0.5493], ["Si", 0.0012, 0.8334, 0.55], ["Si", 0.9995, 0.3331, 0.551], ["C", 0.1667, 0.5, 0.5364], ["C", 0.3333, 0.8333, 0.5364], ["C", 0.1667, 1.0, 0.5364], ["C", 0.3333, 0.3333, 0.5364], ["C", 0.5, 0.6667, 0.5364], ["C", 0.5, 0.1667, 0.5364], ["C", 0.6667, 0.5, 0.5364], ["C", 0.8333, 0.8333, 0.5364], ["C", 0.6667, 1.0, 0.5364], ["C", 0.8333, 0.3333, 0.5364], ["C", 0.0, 0.6667, 0.5364], ["C", 0.0, 0.1667, 0.5364], ["Si", 0.1667, 0.5, 0.4946], ["Si", 0.3333, 0.8333, 0.4946], ["Si", 0.1667, 1.0, 0.4946], ["Si", 0.3333, 0.3333, 0.4946], ["Si", 0.5, 0.6667, 0.4946], ["Si", 0.5, 0.1667, 0.4946], ["Si", 0.6667, 0.5, 0.4946], ["Si", 0.8333, 0.8333, 0.4946], ["Si", 0.6667, 1.0, 0.4946], ["Si", 0.8333, 0.3333, 0.4946], ["Si", 0.0, 0.6667, 0.4946], ["Si", 0.0, 0.1667, 0.4946], ["C", 0.1667, 0.6667, 0.4806], ["C", 0.3333, 0.0, 0.4806], ["C", 0.1667, 0.1667, 0.4806], ["C", 0.3333, 0.5, 0.4806], ["C", 0.5, 0.8333, 0.4806], ["C", 0.5, 0.3333, 0.4806], ["C", 0.6667, 0.6667, 0.4806], ["C", 0.8333, 0.0, 0.4806], ["C", 0.6667, 0.1667, 0.4806], ["C", 0.8333, 0.5, 0.4806], ["C", 0.0, 0.8333, 0.4806], ["C", 0.0, 0.3333, 0.4806], ["Si", 0.1667, 0.6667, 0.4389], ["Si", 0.3333, 0.0, 0.4389], ["Si", 0.1667, 0.1667, 0.4389], ["Si", 0.3333, 0.5, 0.4389], ["Si", 0.5, 0.8333, 0.4389], ["Si", 0.5, 0.3333, 0.4389], ["Si", 0.6667, 0.6667, 0.4389], ["Si", 0.8333, 0.0, 0.4389], ["Si", 0.6667, 0.1667, 0.4389], ["Si", 0.8333, 0.5, 0.4389], ["Si", 0.0, 0.8333, 0.4389], ["Si", 0.0, 0.3333, 0.4389], ["C", 1.0, 0.5, 0.4251], ["C", 0.1667, 0.8333, 0.4251], ["C", 0.0, 0.0, 0.4251], ["C", 0.1667, 0.3333, 0.4251], ["C", 0.3333, 0.6667, 0.4251], ["C", 0.3333, 0.1667, 0.4251], ["C", 0.5, 0.5, 0.4251], ["C", 0.6667, 0.8333, 0.4251], ["C", 0.5, 1.0, 0.4251], ["C", 0.6667, 0.3333, 0.4251], ["C", 0.8333, 0.6667, 0.4251], ["C", 0.8333, 0.1667, 0.4251], ["Si", 1.0, 0.5, 0.3832], ["Si", 0.1667, 0.8333, 0.3832], ["Si", 0.0, 0.0, 0.3832], ["Si", 0.1667, 0.3333, 0.3832], ["Si", 0.3333, 0.6667, 0.3832], ["Si", 0.3333, 0.1667, 0.3832], ["Si", 0.5, 0.5, 0.3832], ["Si", 0.6667, 0.8333, 0.3832], ["Si", 0.5, 1.0, 0.3832], ["Si", 0.6667, 0.3333, 0.3832], ["Si", 0.8333, 0.6667, 0.3832], ["Si", 0.8333, 0.1667, 0.3832], ["C", 0.1667, 0.6667, 0.3693], ["C", 0.3333, 0.0, 0.3693], ["C", 0.1667, 0.1667, 0.3693], ["C", 0.3333, 0.5, 0.3693], ["C", 0.5, 0.8333, 0.3693], ["C", 0.5, 0.3333, 0.3693], ["C", 0.6667, 0.6667, 0.3693], ["C", 0.8333, 0.0, 0.3693], ["C", 0.6667, 0.1667, 0.3693], ["C", 0.8333, 0.5, 0.3693], ["C", 0.0, 0.8333, 0.3693], ["C", 0.0, 0.3333, 0.3693], ["H", 0.1667, 0.6667, 0.3456], ["H", 0.3333, 0.0, 0.3456], ["H", 0.1667, 0.1667, 0.3456], ["H", 0.3333, 0.5, 0.3456], ["H", 0.5, 0.8333, 0.3456], ["H", 0.5, 0.3333, 0.3456], ["H", 0.6667, 0.6667, 0.3456], ["H", 0.8333, 0.0, 0.3456], ["H", 0.6667, 0.1667, 0.3456], ["H", 0.8333, 0.5, 0.3456], ["H", 0.0, 0.8333, 0.3456], ["H", 0.0, 0.3333, 0.3456], ["Si", 0.0007, 0.5046, 0.9996], ["Si", 0.1617, 0.8322, 0.9992], ["Si", 0.9975, 0.0034, 0.9996], ["Si", 0.167, 0.3328, 0.0005], ["Si", 0.3295, 0.6677, 0.0009], ["Si", 0.3322, 0.1653, 0.0013], ["Si", 0.4995, 0.5027, 0.0003], ["Si", 0.665, 0.8376, 0.9969], ["Si", 0.5034, 0.0072, 0.9999], ["Si", 0.6654, 0.3361, 0.0033], ["Si", 0.8262, 0.6637, 0.9997], ["Si", 0.8336, 0.1744, 0.0015], ["C", 0.1646, 0.6692, 0.0143], ["C", 0.3316, 0.9979, 0.0134], ["C", 0.1653, 0.1661, 0.0144], ["C", 0.3324, 0.5007, 0.0139], ["C", 0.5001, 0.8367, 0.0124], ["C", 0.4977, 0.3354, 0.0145], ["C", 0.6645, 0.6718, 0.0132], ["C", 0.8303, 0.0026, 0.0127], ["C", 0.6667, 0.1703, 0.0156], ["C", 0.8339, 0.5022, 0.0146], ["C", 0.9956, 0.8343, 0.0125], ["C", 0.0026, 0.3383, 0.0137], ["Si", 0.1661, 0.6671, 0.0557], ["Si", 0.3328, 0.9987, 0.0554], ["Si", 0.1662, 0.1663, 0.0558], ["Si", 0.3332, 0.4997, 0.0556], ["Si", 0.5006, 0.834, 0.055], ["Si", 0.4993, 0.3339, 0.0561], ["Si", 0.6663, 0.6683, 0.0552], ["Si", 0.832, 0.9995, 0.0551], ["Si", 0.6666, 0.1669, 0.0565], ["Si", 0.834, 0.5006, 0.056], ["Si", 0.9991, 0.8335, 0.055], ["Si", 0.0007, 0.3347, 0.0556], ["C", 0.1667, 0.5, 0.0695], ["C", 0.3333, 0.8333, 0.0695], ["C", 0.1667, 1.0, 0.0695], ["C", 0.3333, 0.3333, 0.0695], ["C", 0.5, 0.6667, 0.0695], ["C", 0.5, 0.1667, 0.0695], ["C", 0.6667, 0.5, 0.0695], ["C", 0.8333, 0.8333, 0.0695], ["C", 0.6667, 1.0, 0.0695], ["C", 0.8333, 0.3333, 0.0695], ["C", 0.0, 0.6667, 0.0695], ["C", 0.0, 0.1667, 0.0695], ["Si", 0.1667, 0.5, 0.1113], ["Si", 0.3333, 0.8333, 0.1113], ["Si", 0.1667, 1.0, 0.1113], ["Si", 0.3333, 0.3333, 0.1113], ["Si", 0.5, 0.6667, 0.1113], ["Si", 0.5, 0.1667, 0.1113], ["Si", 0.6667, 0.5, 0.1113], ["Si", 0.8333, 0.8333, 0.1113], ["Si", 0.6667, 1.0, 0.1113], ["Si", 0.8333, 0.3333, 0.1113], ["Si", 0.0, 0.6667, 0.1113], ["Si", 0.0, 0.1667, 0.1113], ["C", 0.1667, 0.6667, 0.1253], ["C", 0.3333, 0.0, 0.1253], ["C", 0.1667, 0.1667, 0.1253], ["C", 0.3333, 0.5, 0.1253], ["C", 0.5, 0.8333, 0.1253], ["C", 0.5, 0.3333, 0.1253], ["C", 0.6667, 0.6667, 0.1253], ["C", 0.8333, 0.0, 0.1253], ["C", 0.6667, 0.1667, 0.1253], ["C", 0.8333, 0.5, 0.1253], ["C", 0.0, 0.8333, 0.1253], ["C", 0.0, 0.3333, 0.1253], ["Si", 0.1667, 0.6667, 0.167], ["Si", 0.3333, 0.0, 0.167], ["Si", 0.1667, 0.1667, 0.167], ["Si", 0.3333, 0.5, 0.167], ["Si", 0.5, 0.8333, 0.167], ["Si", 0.5, 0.3333, 0.167], ["Si", 0.6667, 0.6667, 0.167], ["Si", 0.8333, 0.0, 0.167], ["Si", 0.6667, 0.1667, 0.167], ["Si", 0.8333, 0.5, 0.167], ["Si", 0.0, 0.8333, 0.167], ["Si", 0.0, 0.3333, 0.167], ["C", 1.0, 0.5, 0.1808], ["C", 0.1667, 0.8333, 0.1808], ["C", 0.0, 0.0, 0.1808], ["C", 0.1667, 0.3333, 0.1808], ["C", 0.3333, 0.6667, 0.1808], ["C", 0.3333, 0.1667, 0.1808], ["C", 0.5, 0.5, 0.1808], ["C", 0.6667, 0.8333, 0.1808], ["C", 0.5, 1.0, 0.1808], ["C", 0.6667, 0.3333, 0.1808], ["C", 0.8333, 0.6667, 0.1808], ["C", 0.8333, 0.1667, 0.1808], ["Si", 1.0, 0.5, 0.2227], ["Si", 0.1667, 0.8333, 0.2227], ["Si", 0.0, 0.0, 0.2227], ["Si", 0.1667, 0.3333, 0.2227], ["Si", 0.3333, 0.6667, 0.2227], ["Si", 0.3333, 0.1667, 0.2227], ["Si", 0.5, 0.5, 0.2227], ["Si", 0.6667, 0.8333, 0.2227], ["Si", 0.5, 1.0, 0.2227], ["Si", 0.6667, 0.3333, 0.2227], ["Si", 0.8333, 0.6667, 0.2227], ["Si", 0.8333, 0.1667, 0.2227], ["C", 0.1667, 0.6667, 0.2366], ["C", 0.3333, 0.0, 0.2366], ["C", 0.1667, 0.1667, 0.2366], ["C", 0.3333, 0.5, 0.2366], ["C", 0.5, 0.8333, 0.2366], ["C", 0.5, 0.3333, 0.2366], ["C", 0.6667, 0.6667, 0.2366], ["C", 0.8333, 0.0, 0.2366], ["C", 0.6667, 0.1667, 0.2366], ["C", 0.8333, 0.5, 0.2366], ["C", 0.0, 0.8333, 0.2366], ["C", 0.0, 0.3333, 0.2366], ["H", 0.1667, 0.6667, 0.2603], ["H", 0.3333, 0.0, 0.2603], ["H", 0.1667, 0.1667, 0.2603], ["H", 0.3333, 0.5, 0.2603], ["H", 0.5, 0.8333, 0.2603], ["H", 0.5, 0.3333, 0.2603], ["H", 0.6667, 0.6667, 0.2603], ["H", 0.8333, 0.0, 0.2603], ["H", 0.6667, 0.1667, 0.2603], ["H", 0.8333, 0.5, 0.2603], ["H", 0.0, 0.8333, 0.2603], ["H", 0.0, 0.3333, 0.2603], ["O", 0.7976, 0.9158, 0.6888], ["O", 0.1067, 0.3489, 0.8561], ["Ge", 0.9608, 0.5816, 0.7315], ["O", 0.1877, 0.4919, 0.6932], ["Hf", 0.6707, 0.4852, 0.9343], ["O", 0.0944, 0.7449, 0.7076], ["O", 0.175, 0.7033, 0.9088], ["Ge", 0.9941, 0.1674, 0.8387], ["O", 0.3819, 0.8781, 0.6915], ["O", 0.0811, 0.52, 0.8057], ["Hf", 0.4138, 0.6, 0.9353], ["O", 0.7759, 0.7314, 0.7908], ["O", 0.7014, 0.0809, 0.917], ["O", 0.832, 0.1587, 0.6449], ["Hf", 0.7063, 0.2099, 0.8763], ["O", 0.2614, 0.9496, 0.8556], ["O", 0.3034, 0.7864, 0.7919], ["O", 0.801, 0.6746, 0.6892], ["O", 0.1695, 0.3221, 0.9641], ["Ge", 0.1681, 0.9306, 0.7185], ["Ge", 0.8616, 0.0933, 0.6779], ["O", 0.8266, 0.1395, 0.8539], ["O", 0.6104, 0.2495, 0.8438], ["O", 0.4717, 0.7905, 0.9138], ["Ge", 0.5266, 0.2726, 0.8131], ["O", 0.743, 0.8798, 0.8904], ["Ge", 0.4521, 0.9625, 0.727], ["O", 0.1927, 0.1377, 0.9168], ["O", 0.0059, 0.7056, 0.764], ["Ge", 0.3473, 0.9836, 0.6629], ["O", 0.1452, 0.8197, 0.9627], ["O", 0.3072, 0.6611, 0.6426], ["O", 0.7774, 0.4557, 0.7426], ["O", 0.5908, 0.458, 0.8097], ["Ge", 0.6043, 0.6226, 0.805], ["O", 0.4611, 0.6245, 0.7862], ["Ge", 0.3595, 0.1545, 0.9286], ["O", 0.6108, 0.6843, 0.8437], ["O", 0.6663, 0.8001, 0.6411], ["Hf", 0.1147, 0.5429, 0.8499], ["O", 0.0332, 0.9611, 0.7299], ["O", 0.7046, 0.3094, 0.9163], ["O", 0.6578, 0.8347, 0.9589], ["Ge", 0.2, 0.0334, 0.8321], ["O", 0.8998, 0.6141, 0.9168], ["Ge", 0.9701, 0.0876, 0.7311], ["O", 0.3663, 0.1731, 0.6424], ["Hf", 0.6784, 0.9132, 0.8495], ["O", 0.5942, 0.8971, 0.8092], ["Hf", 0.3446, 0.8642, 0.8837], ["O", 0.5987, 0.3648, 0.689], ["Ge", 0.189, 0.3411, 0.6804], ["O", 0.0794, 0.9321, 0.8033], ["O", 0.2713, 0.4771, 0.9082], ["O", 0.1002, 0.5429, 0.7493], ["Hf", 0.0375, 0.3422, 0.7718], ["O", 0.1087, 0.2599, 0.7426], ["O", 0.1207, 0.1171, 0.8548], ["Ge", 0.6928, 0.2705, 0.7519], ["O", 0.5049, 0.5067, 0.9637], ["O", 0.8345, 0.1954, 0.9655], ["Ge", 0.6589, 0.8999, 0.9213], ["O", 0.5033, 0.4811, 0.6414], ["O", 0.9036, 0.4127, 0.8726], ["O", 0.3393, 0.1822, 0.8143], ["O", 0.3083, 0.6948, 0.8569], ["O", 0.7092, 0.512, 0.8737], ["Ge", 0.4696, 0.7958, 0.7829], ["Ge", 0.8918, 0.571, 0.8785], ["O", 0.0219, 0.6732, 0.853], ["O", 0.3431, 0.3433, 0.692], ["O", 0.0508, 0.162, 0.6867], ["O", 0.9674, 0.9537, 0.6429], ["O", 0.3263, 0.1524, 0.966], ["O", 0.1917, 0.8405, 0.6433], ["O", 0.9422, 0.4947, 0.6965], ["Ge", 0.0657, 0.667, 0.9393], ["O", 0.0132, 0.2149, 0.9094], ["Ge", 0.5693, 0.5525, 0.8727], ["O", 0.0578, 0.2351, 0.8042], ["Ge", 0.8103, 0.7998, 0.6622], ["O", 0.5909, 0.6087, 0.9102], ["O", 0.2661, 0.0443, 0.6888], ["Ge", 0.685, 0.1869, 0.9463], ["O", 0.3186, 0.6558, 0.9654], ["O", 0.8727, 0.9716, 0.8273], ["O", 0.6861, 0.3475, 0.6388], ["O", 0.9996, 0.5273, 0.6423], ["Ge", 0.0688, 0.169, 0.9408], ["Ge", 0.911, 0.9139, 0.7928], ["O", 0.3006, 0.9555, 0.7447], ["O", 0.3971, 0.034, 0.9121], ["Ge", 0.4593, 0.337, 0.6661], ["Hf", 0.1605, 0.6366, 0.673], ["O", 0.1736, 0.3394, 0.642], ["O", 0.5627, 0.2165, 0.7797], ["O", 0.47, 0.3326, 0.9182], ["O", 0.5561, 0.9871, 0.8676], ["O", 0.5045, 0.8534, 0.7462], ["O", 0.6605, 0.3306, 0.9667], ["O", 0.5929, 0.142, 0.7241], ["O", 0.9913, 0.0146, 0.9631], ["O", 0.802, 0.6345, 0.9645], ["Hf", 0.2191, 0.3022, 0.8859], ["Hf", 0.7897, 0.4978, 0.6705], ["O", 0.8292, 0.659, 0.6381], ["O", 0.0033, 0.5158, 0.9629], ["O", 0.5315, 0.037, 0.9641], ["O", 0.4984, 0.0145, 0.6421], ["O", 0.8334, 0.2574, 0.7686], ["Ge", 0.1308, 0.666, 0.78], ["O", 0.4076, 0.4067, 0.8629], ["O", 0.8428, 0.1385, 0.715], ["O", 0.8762, 0.0052, 0.7653]]}, "definitions": "The barrier for holes is the channel's valence edge less the insulator's, and that for electrons is the insulator's conduction edge less the channel's. By our own rule, the glass's valence edge passes over one filled level for every 20 anions, which in oxides usually puts it 0.2 to 0.7 eV under the highest, and with nitrogen can put it further. Its conduction edge passes over up to as many empty levels that are spread over fewer than ten atoms.", "run_times": ["r²SCAN and HSE06 on the channel's crystal (8 atoms): 8 s on 16 vCPUs (Intel Xeon).", "melt, quench and vibrations of the glass with PET-MAD, 6 runs (111 atoms): 2,242 to 2,909 s each on 4 vCPUs (AMD EPYC).", "r²SCAN relaxation of the glass in the DFT code, 6 runs (111 atoms): 162 to 898 s each on 16 vCPUs (AMD EPYC).", "levels of the glass in the DFT code, once with HSE06 and twice with dielectric-dependent PBE0, 6 runs (111 atoms): 508 to 974 s each on 16 vCPUs (AMD EPYC).", "melt and quench of the insulator on the channel with PET-MAD, 10 runs (282 atoms): 1,278 to 1,921 s each on 16 vCPUs (AMD EPYC).", "r²SCAN relaxation of the stack in the DFT code, 10 runs (378 atoms): 232 to 785 s each on 16 vCPUs (Intel Xeon)."]}